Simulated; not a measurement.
{"formula": "CuMoO4", "space_group": "P-1", "property": "electric field gradients and quadrupole couplings", "method": {"name": "r²SCAN", "program": "dft", "known_error": "In our tests on 74 crystals, none a known magnet or with a U, 83 quadrupole couplings lay typically 10% from the measured ones, but small ones can be far off, and in four salts with nearly degenerate d orbitals Fe's Mössbauer splittings were mostly 1.6 to 3 times too large."}, "notes": ["The gradients are for atoms at rest. Vzz is the tensor's principal value of largest size. A coupling is the size of eQVzz/h, for the isotope's tabulated quadrupole moment Q (Stone, IAEA, INDC(NDS)-0833, 2021). A site's number counts its element's sites in the structure's order.", "The gradients are those of the magnetic state, whose order, uneven filling of the orbitals or slight distortion can give a site a gradient or an asymmetry that the structure's symmetry forbids. Where it makes a site's atoms differ, the largest is given. An NQR line leaves out the hyperfine field of that order, which would split it.", "The remaining notes are on the crystal's structure and ground state.", "r²SCAN can choose the wrong magnetic order, or give one to a crystal that really has none."], "caution": "Some of these results are doubtful; see the notes after them.", "values": {"sites": {"Cu1": {"Vzz_1e21_V_per_m2": -13.8, "asymmetry": 0.37, "Vzz_axis": "at 78° to its shortest bond (to O)", "isotope": "63Cu", "quadrupole_coupling_size_MHz": 73.6, "highest_NQR_line_MHz": 37.6}, "Cu2": {"Vzz_1e21_V_per_m2": -18.6, "asymmetry": 0.16, "Vzz_axis": "at 86° to its shortest bond (to O)", "isotope": "63Cu", "quadrupole_coupling_size_MHz": 99.1, "highest_NQR_line_MHz": 49.8}, "Cu3": {"Vzz_1e21_V_per_m2": -16.7, "asymmetry": 0.29, "Vzz_axis": "at 80° to its shortest bond (to O)", "isotope": "63Cu", "quadrupole_coupling_size_MHz": 89.0, "highest_NQR_line_MHz": 45.2}, "Mo1": {"Vzz_1e21_V_per_m2": 2.37, "asymmetry": 0.95, "isotope": "95Mo", "quadrupole_coupling_size_MHz": 1.26, "highest_NQR_line_MHz": 0.336}, "Mo2": {"Vzz_1e21_V_per_m2": 4.11, "asymmetry": 0.12, "isotope": "95Mo", "quadrupole_coupling_size_MHz": 2.19, "highest_NQR_line_MHz": 0.655}, "Mo3": {"Vzz_1e21_V_per_m2": -8.06, "asymmetry": 0.46, "isotope": "95Mo", "quadrupole_coupling_size_MHz": 4.29, "highest_NQR_line_MHz": 1.24}, "O1": {"Vzz_1e21_V_per_m2": 5.73, "asymmetry": 0.28, "isotope": "17O", "quadrupole_coupling_size_MHz": 3.55, "highest_NQR_line_MHz": 1.05}, "O2": {"Vzz_1e21_V_per_m2": -4.91, "asymmetry": 0.45, "isotope": "17O", "quadrupole_coupling_size_MHz": 3.04, "highest_NQR_line_MHz": 0.879}, "O3": {"Vzz_1e21_V_per_m2": -1.56, "asymmetry": 0.96, "isotope": "17O", "quadrupole_coupling_size_MHz": 0.965, "highest_NQR_line_MHz": 0.257}, "O4": {"Vzz_1e21_V_per_m2": 4.5, "asymmetry": 0.74, "isotope": "17O", "quadrupole_coupling_size_MHz": 2.79, "highest_NQR_line_MHz": 0.769}, "O5": {"Vzz_1e21_V_per_m2": -6.42, "asymmetry": 0.17, "isotope": "17O", "quadrupole_coupling_size_MHz": 3.97, "highest_NQR_line_MHz": 1.18}, "O6": {"Vzz_1e21_V_per_m2": 4.13, "asymmetry": 0.46, "isotope": "17O", "quadrupole_coupling_size_MHz": 2.55, "highest_NQR_line_MHz": 0.738}, "O7": {"Vzz_1e21_V_per_m2": 4.87, "asymmetry": 0.44, "isotope": "17O", "quadrupole_coupling_size_MHz": 3.02, "highest_NQR_line_MHz": 0.874}, "O8": {"Vzz_1e21_V_per_m2": -5.2, "asymmetry": 0.2, "isotope": "17O", "quadrupole_coupling_size_MHz": 3.22, "highest_NQR_line_MHz": 0.958}, "O9": {"Vzz_1e21_V_per_m2": -2.76, "asymmetry": 0.47, "isotope": "17O", "quadrupole_coupling_size_MHz": 1.71, "highest_NQR_line_MHz": 0.493}, "O10": {"Vzz_1e21_V_per_m2": -2.97, "asymmetry": 0.28, "isotope": "17O", "quadrupole_coupling_size_MHz": 1.84, "highest_NQR_line_MHz": 0.543}, "O11": {"Vzz_1e21_V_per_m2": 4.62, "asymmetry": 0.22, "isotope": "17O", "quadrupole_coupling_size_MHz": 2.86, "highest_NQR_line_MHz": 0.85}, "O12": {"Vzz_1e21_V_per_m2": 4.67, "asymmetry": 0.4, "isotope": "17O", "quadrupole_coupling_size_MHz": 2.89, "highest_NQR_line_MHz": 0.842}}}, "structure": {"cell": {"a": 6.758, "b": 8.354, "c": 9.966, "alpha": 97.27, "beta": 106.67, "gamma": 100.89}, "sites": [["Cu", "2i", 0.0387, 0.117, 0.2624], ["Cu", "2i", 0.2481, 0.699, 0.9073], ["Cu", "2i", 0.453, 0.2942, 0.5102], ["Mo", "2i", 0.007, 0.727, 0.3949], ["Mo", "2i", 0.3017, 0.4191, 0.1542], ["Mo", "2i", 0.4921, 0.9629, 0.7506], ["O", "2i", -0.0009, 0.091, 0.6789], ["O", "2i", 0.0494, 0.2772, 0.1343], ["O", "2i", 0.0845, 0.444, 0.7418], ["O", "2i", 0.1563, 0.2892, 0.4911], ["O", "2i", 0.2459, 0.8559, 0.7779], ["O", "2i", 0.2452, 0.5667, 0.0503], ["O", "2i", 0.2745, 0.7359, 0.4997], ["O", "2i", 0.3425, 0.162, 0.3162], ["O", "2i", 0.3426, 0.9265, 0.0869], ["O", "2i", 0.4346, 0.1052, 0.6448], ["O", "2i", 0.4325, 0.5203, 0.3327], ["O", "2i", 0.4669, 0.3095, 0.0911]], "relaxed_in": "r²SCAN", "starting_structure": "a calculated one from the Materials Project"}, "ground_state": {"method": "r²SCAN", "program": "dft", "energy_above_hull_meV_per_atom": 10, "magnetic_order": "ferrimagnetic", "kind_of_order_is_decided_in_this_method": false}, "notes_on_the_results": {"notes": ["By Löwdin's projections, Cu1's d orbitals hold 9.24 electrons, and dxy + dx²−y² − (dxz + dyz)/2 − dz² is −0.63, with z along the axis of Vzz; Cu2's d orbitals hold 9.21 electrons, and dxy + dx²−y² − (dxz + dyz)/2 − dz² is −0.65, with z along the axis of Vzz; Cu3's d orbitals hold 9.22 electrons, and dxy + dx²−y² − (dxz + dyz)/2 − dz² is −0.64, with z along the axis of Vzz. These counts move charge from anions to cations, so they compare only between sites with like neighbours, and to about 0.03 electron. A positive imbalance makes Vzz more positive, but uneven p orbitals, which aren't counted, often outweigh it.", "Where the asymmetry is near 1, Vzz's sign and axis say little.", "The remaining notes are on the crystal's structure and ground state.", "The crystal lies 10 meV per atom above another structure of this formula, a measured one (COD 1535336) in space group P-1 too but with its atoms arranged differently.", "The magnetic order is undecided, since the lowest states are too close to rank with confidence.", "Without a U, the gap in r²SCAN of a compound with moments on an open d shell can be several times too narrow."]}, "run_times": {"this_property": ["r²SCAN single point with electric field gradients (36 atoms, 96 k-points, spin-polarised): 1.7 min on 16 vCPUs (AMD EPYC).", "r²SCAN single point (36 atoms, 96 k-points, spin-polarised): 2.2 min on 16 vCPUs (AMD EPYC).", "Together these used 61 vCPU-minutes."]}}